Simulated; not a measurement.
{"formula": "HfRh", "space_group": "Pm-3m", "property": "sound speeds, the Debye temperature, and rough estimates of the thermal conductivity", "method": {"name": "Christoffel's equation for sound, starting from the crystal as relaxed in r²SCAN+D4", "program": "dft", "run_in": "r²SCAN+D4", "by_quantity": ["Debye temperature, longitudinal speed of sound, transverse speed of sound: r²SCAN+D4, from the elastic constants"], "in_general": "The elastic constants, from strained cells in the ground state's own method, give the speeds and the Debye temperature. Cahill's model gives the conductivity of a glass, and Slack's formula a rough one for the crystal, with no scattering calculated and the anharmonicity guessed from Poisson's ratio. In our test on 51 measured crystals, with r²SCAN's elastic constants, Slack's was typically off by a factor of 2.6, either way. The ground state's own program gives the stresses. Our own scripts fit the elastic constants to them, and apply the published formulas."}, "values": {"longitudinal_sound_speed_of_a_polycrystal_in_km/s": 4.0, "shear_sound_speed_of_a_polycrystal_in_km/s": 1.2, "Debye_mean_of_the_sound_speeds_in_km/s": 1.14, "highest_sound_speed_in_any_direction_in_km/s": 4.44, "lowest_sound_speed_in_any_direction_in_km/s": 0.36, "acoustic_impedance_of_a_polycrystal_in_MRayl": 54.7, "Debye_temperature_from_the_elastic_constants_in_K": 132, "least_lattice_thermal_conductivity_at_300_K_by_Cahill's_model_in_W/(m_K)": 0.5, "lattice_thermal_conductivity_at_300_K_by_Slack's_formula_in_W/(m_K)": null}, "structure": {"cell": {"a": 3.247}, "sites": [["Hf", "1a", 0, 0, 0], ["Rh", "1b", 0.5, 0.5, 0.5]], "relaxed_in": "r²SCAN+D4", "starting_structure": "a measured one from the Crystallography Open Database"}, "notes_on_the_results": {"notes": ["Sound, from the elastic constants by the DFT code's r²SCAN+D4: in a polycrystal 4.00 km/s lengthwise and 1.20 in shear, from a bulk modulus of 193 GPa, a shear modulus of 19.8 GPa and a density of 13.65 g/cm³. Its acoustic impedance is 54.7 MRayl.", "The three waves' speeds in km/s are 3.78, 2.06 and 2.06 along a. Over all directions they range from 0.36 to 4.44.", "Debye temperature: 132 K, from a mean speed of 1.14 km/s, which is over the single crystal's directions and weights the slowest waves most.", "Cahill's model gives 0.50 W/(m K) at 300 K for the conductivity that its lattice would have as a glass, which is roughly the least that it could have.", "In r²SCAN+D4 it is a metal, whose electrons carry and scatter heat, so Slack's estimate is left out.", "A scan of these strained cells with the program dftd4 found no sharp step in D4."]}, "run_times": {"this_calculation": ["r²SCAN+D4 relaxation in a fixed cell for the elastic constants, 2 runs (2 atoms, 25×25×25 k-mesh, 1 step): 11 to 21 s each on 16 vCPUs.", "r²SCAN+D4 relaxation in a fixed cell for the elastic constants (2 atoms, 25×25×25 k-mesh, 1 step): 11 s on 4 vCPUs (AMD EPYC).", "dftd4, D4 dispersion coefficients under strain (2 atoms): 1 s on 4 vCPUs (AMD EPYC).", "Together these used 9.3 vCPU-minutes."]}}